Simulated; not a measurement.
{"formula": "Ra3SrCa2Mo2O12", "space_group": "P-4m2", "property": "spin–orbit splittings at the band edges", "method": {"name": "r²SCAN with spin–orbit coupling", "program": "dft", "known_error": "In our tests on 11 semiconductors with no atom heavier than tellurium, r²SCAN's split-off energies were typically 5% under the measured ones (in Carrier and Wei, arXiv:cond-mat/0403409), while its gaps are usually too narrow, and its spin splittings have had only one test against measurement (Sakano et al., arXiv:1205.3005)."}, "notes": ["The bands, and so the gap, were made self-consistent with spin–orbit coupling, with no atom moved.", "The remaining notes are on the crystal's structure and ground state.", "Nearly all the compounds of Ra from which the hull is built are copies of like elements' compounds, so a missing competing phase is likelier than usual.", "The gap in r²SCAN is typically 20 to 30% too narrow, by our tests."], "values": {"r²SCAN_gap_without_the_coupling_eV": 2.49, "r²SCAN_gap_with_the_coupling_eV": 2.49, "valence_top_at": "Γ", "conduction_bottom_at": "Γ", "valence_spin_splitting_meV": 0, "conduction_spin_splitting_meV": 0, "conduction_spin_splitting_coefficient_α_eV_Å": "under 0.05"}, "structure": {"cell": {"a": 5.962, "c": 8.427}, "sites": [["Ra", "1a", 0, 0, 0], ["Ra", "1b", 0.5, 0.5, 0], ["Ra", "1c", 0.5, 0.5, 0.5], ["Sr", "1d", 0, 0, 0.5], ["Ca", "2g", 0, 0.5, 0.2497], ["Mo", "2g", 0, 0.5, 0.7446], ["O", "2g", 0, 0.5, 0.5184], ["O", "2g", 0, 0.5, 0.9748], ["O", "8l", 0.2263, 0.2698, 0.7446]], "relaxed_in": "r²SCAN", "starting_structure": "a guess, made by putting other elements into another crystal's structure, with its cell estimated from like compounds, by learned potentials and a fit to DFT's volumes"}, "ground_state": {"method": "r²SCAN", "program": "dft", "energy_above_hull_meV_per_atom": 21, "magnetic_order": "none"}, "notes_on_the_results": {"notes": ["Without the coupling, neither edge is a threefold level that lies clear of the other bands, so no split-off energy is given.", "Spins at the valence edge: the band's two branches lie within 1 meV of each other. At Γ the level is fourfold, or nearly, so no one linear coefficient describes it.", "Spins at the conduction edge: the band's two branches lie within 1 meV of each other. Near Γ they have no splitting that is linear in k, or one with a coefficient under 0.05 eV Å."]}, "run_times": {"this_property": ["r²SCAN+SOC single point with band energies (20 atoms, 36 k-points, with a search for the band edges over many further k-points): 3.3 min on 16 vCPUs (AMD EPYC)."]}}